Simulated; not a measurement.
{"formula": "Mg6IrBi2", "space_group": "P-62m", "property": "relaxed structure and formation energy", "method": {"name": "r²SCAN", "program": "our DFT code", "known_error": "On compounds other than oxides and halides in our tests, it missed measured formation enthalpies by 0.06 eV per atom and volumes by 1.6% on average. Its competing phases and elements may have used any of our builds. Put on one zero, their energies agreed within 0.13 meV per atom in nine of ten, but about one magnetic run in fifty ended in another state."}, "notes": ["A learned potential took the relaxation's first steps, and DFT finished it. No distortion of lower symmetry was looked for, except any that an order of spins or orbitals brings, so the crystal may be unstable against one.", "The values with spin–orbit coupling rest on a further run, with no atom moved. All the others leave it out. In our tests on six compounds, our DFT code and VASP differed by 0.01 eV per atom on average in the coupling's effect on the formation energy.", "The hull is built from a list of measured and predicted phases of these elements, in the same method. Most of those were relaxed by a learned potential and then loosely by DFT, which in a few left the potential's cell as it was.", "In our tests the cohesive energies of 22 transition metals missed by 0.4 eV per atom on average, and a compound carries its elements' errors in proportion.", "Without spin–orbit coupling, which lowers free atoms of Tl, Pb, Bi and Po, the cohesive energy is too high.", "The states at the Fermi level are averaged over about 0.1 eV.", "A label such as Mg1 counts that element's sites, in the structure's order.", "The formation energy is relative to hcp Mg, fcc Ir and rhombohedral Bi.", "Our list of phases has no other structure of this formula, so none was compared."], "structure": {"cell": {"a": 7.568, "c": 4.146}, "sites": [["Mg", "3f", 0.3566, 0, 0], ["Mg", "3g", 0.7712, 0, 0.5], ["Ir", "1a", 0, 0, 0], ["Bi", "2d", "1/3", "2/3", 0.5]], "relaxed_in": "r²SCAN", "before_relaxation": {"source": "a calculated one from the Alexandria database", "space_group": "P-62m", "cell": {"a": 7.838, "c": 3.969}, "sites": [["Mg", "3f", 0.3512, 0, 0], ["Mg", "3g", 0.7692, 0, 0.5], ["Ir", "1a", 0, 0, 0], ["Bi", "2d", "1/3", "2/3", 0.5]]}}, "values": {"formation_energy_eV_per_atom": -0.292, "energy_above_hull_meV_per_atom": 44, "cohesive_energy_eV_per_atom": 2.73, "band_gap_eV": 0.0, "states_at_fermi_level_per_eV_per_atom": 0.49, "unenhanced_sommerfeld_coefficient_mJ_per_K2_per_mol_of_atoms": 1.15, "density_g_per_cm3": 6.11, "volume_Å3_per_atom": 22.85, "magnetic_order": "none", "formation_energy_with_spin_orbit_eV_per_atom": -0.282, "band_gap_with_spin_orbit_eV": 0.0, "states_at_fermi_level_with_spin_orbit_per_eV_per_atom": 0.52, "dimensions_of_bonding": 3, "is_polar": false, "nearest_neighbours_Å": {"Mg–Ir": 2.7, "Mg–Bi": 3.0}, "neighbours": {"Mg1": "1 Ir at 2.70 Å, 4 Mg at 3.15 Å and 4 Bi at 3.20 Å", "Mg2": "2 Ir at 2.70 Å (100° apart), 2 Bi at 3.00 Å and 6 Mg (2 at 3.00 and 4 at 3.15 Å)", "Ir": "9 Mg at 2.70 Å [tricapped trigonal prism]", "Bi": "9 Mg (3 at 3.00 and 6 at 3.20 Å)"}, "lowest_mixture_of_other_formulas": [{"formula": "Mg3Bi2", "space_group": "Ia-3", "share_of_atoms": 0.556, "formation_energy_eV_per_atom": -0.324, "structure_is_from": "the Materials Project"}, {"formula": "Mg3Ir", "space_group": "P6_3cm", "share_of_atoms": 0.444, "formation_energy_eV_per_atom": -0.35, "structure_is_from": "the Materials Project"}], "energy_above_that_mixture_meV_per_atom": 44}, "notes_on_the_results": {"notes": ["The relaxed crystal is itself among the listed phases, one from Alexandria.", "No lower state came from starting with parallel or opposed spins."]}, "run_times": {"relaxation_and_ground_state": ["The learned potential PET-MAD, first guess at the structure, which DFT may not use (9 atoms): 12 s on 4 vCPUs (AMD EPYC).", "Our DFT code, r²SCAN single point, 8 runs (9 atoms): from 6 s (250 k-points, light settings) to 19 s (225 k-points, spin-polarised, light settings) on 4 vCPUs, summing to 98 s.", "Our DFT code, r²SCAN single point, 3 runs (18 atoms, spin-polarised, light settings): from 15 s (5×5×5 k-mesh) to 26 s (162 k-points) on 16 vCPUs (AMD EPYC), summing to 61 s.", "Our DFT code, r²SCAN relaxation (9 atoms, 225 k-points, 5 steps): 17 s on 4 vCPUs (Intel Xeon 6975P-C).", "Our DFT code, r²SCAN single point with band energies (9 atoms, 270 k-points, bands at 120 k-points): 20 s on 4 vCPUs (AMD EPYC 9R45).", "Our DFT code, r²SCAN single point with density of states (9 atoms, 112 k-points, 896-point k-mesh for the density of states): 36 s on 4 vCPUs (AMD EPYC 7R13).", "Our DFT code, r²SCAN+SOC single point with density of states (9 atoms, 112 k-points, 896-point k-mesh for the density of states): 25 s on 16 vCPUs (AMD EPYC).", "Together these used 35 vCPU-minutes."]}}